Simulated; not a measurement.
{"film": "amorphous In–Ga–Zn oxide (In:Ga:Zn = 1:3:2)", "defect": "one added H", "series": "Added H atoms in amorphous In–Ga–Zn oxide (In:Ga:Zn = 1:3:2), from site to site", "method": "Plane-wave PAW DFT in our DFT code, at the one k-point (¼, ¼, ¼) and at the film's own fixed lattice. r²SCAN found the structures, with the middle of a smooth cutoff at 330 eV in the searches and then at 540 eV. HSE06, DD-PBE0 and HISS are single points at those structures, at 510 eV. DD-PBE0 has 1/ε∞ = 0.294 of exact exchange, by the film's calculated ε∞, and HISS is a double range-separated hybrid. An even number of electrons was relaxed without spin, and then tested for a lower magnetic state in r²SCAN, but in the hybrids only at saddles with a narrow gap. \"HSE06, relaxed\" is no single point, but has each structure converged again in HSE06. At each charge DFT relaxed starting structures about the site, and for a full shell that stayed there a learned potential proposed more. The lowest form at the site was taken, which needn't be the lowest in the cell. Where hops were searched, it then settled, step by step, into any lower minimum that it reaches with its electrons kept, either over less than 0.2 eV or, if that minimum is no hop away, by a way no higher than its lowest hop. Values are for the settled form unless they say otherwise. H was searched throughout one sphere, of radius 3.5 Å about an O, so its forms lie at different places. At +1 it's a hydroxyl. At −1 it was searched as H⁻ on metal, and separately as a hydroxyl beside two electrons that metals trap within 4.2 Å of the H, and a level takes the lower of those in each method unless it says otherwise. That second search mostly began by drawing two metals together as the O between them made way. It had no learned potential, hops or settling, so how fast its form arises is unknown, and charge 0 wasn't started from it. A hop moves an O or H by over 1.5 Å to another site, or changes what an H is bonded to. It keeps any trapped electrons at every minimum and saddle on its way, and in r²SCAN has a barrier back of at least 0.15 eV. Its barrier is r²SCAN's highest saddle over the start, with no zero-point energy or correction for images. Where it has several, those within 0.1 eV of that one were tested too, and some lower ones, as where its prefactor is large. Its rate adds the waiting time over any of them that lengthens the wait by a quarter or more in some method. An untested one may still be the slowest. A rate is along that one way, and counts no time in any minimum but the start. A hop's end may fall further. A single hop may be undone, so these aren't the activation energies of diffusion. Climbing-image nudged elastic bands (NEBs) ran towards the likeliest neighbouring minima. A saddle was sought at each hump, and any that converged was relaxed down both sides, until saddles, or NEBs with no hump, joined the two ends, or a few rounds had run. The lowest hops found are given, with each sort of end in turn. Rates are from harmonic transition-state theory with quantum modes and no thermal expansion, times Skodje and Truhlar's tunnelling factor for a parabolic barrier. A prefactor is one saddle's rate divided by exp(−barrier/kT), so it includes the zero-point energy, which the barrier leaves out. Every method's rate has r²SCAN's prefactor, in which any other mode within 15 cm⁻¹ of zero counts as 15. The modes are the whole cell's, at the lower cutoff. Structures and charges are r²SCAN's. In, Ga and Zn count as bonded to O within 2.65, 2.35 and 2.5 Å, and to H within 2.45, 2.2 and 2.25. A bond to O is broken or made if it passes that by 0.15 Å on both sides. Coordinates are in Å from the O, the vacant site, the H or the middle of two H.", "film's_making": "The film is modelled by 8 cubic, periodic and stoichiometric cells of 168 atoms, with no surface and no hydrogen of their own. A learned potential cooled each from a melt, at 10 K/ps from 1,900 to 700 K, at no pressure. r²SCAN relaxed the cells to zero pressure, though a cube keeps a shear stress of about 1 GPa, and aged them: it put a vacancy (neutral, and +2) or a proton at each O, or a hydride beside each metal atom, relaxed, undid that and relaxed again, and kept any form that was over 0.04 eV lower with no O–O or metal–metal bond. A wider search can still find lower ones. A sputtered or ALD film isn't made so, and its structure may differ.", "known_errors": "At 34 sites r²SCAN's search was repeated with twice the effort and another seed. Of their 50 lowest barriers, 37 stayed within 0.05 eV. The rest moved by a median of 24%, and three several-fold, mostly as the defect began in another form. At the full cutoff and with opposite finite differences, 12 hops' r²SCAN prefactors moved by 0.08 of a decade (root mean square; 20%), but the harmonic approximation itself wasn't tested. Converged again in cells eight times as large, in r²SCAN at the lower cutoff, 61 barriers moved by 0.10 eV (root mean square; 12% of their mean), and most where the defect rearranges the film widely. Nine more had saddles whose filled level lay over r²SCAN's conduction edge or within 0.3 eV of it, and at least four of those ionised. Even with their electrons kept at the defect, the nine fell by 25% on average (17% in HSE06 at those structures), and two by over 75%. At the same structures, 31 r²SCAN barriers differed in VASP by 0.05 eV (root mean square; 6%). Against the RPA at the same structures, 36 barriers of defects with H were on average 12% lower in r²SCAN, and 7 to 8% in HSE06 and DD-PBE0, while HISS's scattered by 12%. For 24 of bare vacancies, the root mean square difference was 5% in HSE06 and DD-PBE0, 10% in r²SCAN and 14% in HISS. ", "lab_check": "We found no measurement of single hops in a film, or of H⁻'s, so only H⁺'s long-range diffusion was tested. For H⁺ in crystalline In₂O₃, HSE06's diffusivity at 450 °C was 6 times the measured one, within our bar of 30 times, but its activation energy was 44% (0.21 eV) too high, which misses our bar of 25%. In amorphous InGaZnO₄, HSE06's diffusivity (a geometric mean of eight cells) was off from four measured ones by a factor of 12 (from the logarithms' root mean square), within the bar of 30, being about 12 times too low at 100 °C and 19 times too high at 400. Its activation energy was 54% (0.44 eV) over the slope through those four, which misses the bar of 25%, and the other methods' were 46 to 68% over. The search was widened after the first comparison, in which HSE06 had a factor of 14 and 61%. The four are from one study, by way of a later paper's figure, of films rich in H whose ratio we took to be 1:1:1, and don't lie on one line: deuterium's slope up to 200 °C is 0.89 eV, and H's from 300 °C is 1.29. In crystalline ZnO, where we set no bar as measured slopes disagree, HSE06's diffusivity at 300 °C was about 85 times two measured ones, which traps may lower. Models of films' anneals and transistors' drift that were built on like calculations have missed their tests against measurements.", "cell": {"atoms": "In12 Ga36 Zn24 O96", "side_Å": 12.82, "film's_density_g/cm³": 5.48}, "site": "cell 1, site 112, an O that was chosen at random, apart from its cell's others, but its defect then led to a lower form of the cell, in which it needn't be a typical one", "charges": [{"charge": "+1", "start": {"hydrogen_is": "a hydroxyl", "hydrogen": [{"nearest_O_Å": 0.968, "next_O_Å": 2.35, "between_those_O_Å": 2.78, "nearest_O's_metals": "Ga at 1.85 Å (4 O), Zn at 2.12 Å (5 O)", "Bader_charge_e": 0.6}]}, "search": "16 relaxations at neighbouring places, 29 NEBs and 28 saddles", "hops": [{"hop": "the proton moves to another O", "saddles_on_the_way": 2, "H_moves_Å": [2.35], "film's_change": {"furthest_move": "Zn by 0.78 Å", "move_over_0.5_Å": "1 Zn", "bonds_broken": "1 Zn–O", "bonds_made": "1 Ga–O and 1 Zn–O"}, "saddle": {"its_unstable_mode_moves_most": "H", "hydrogen": [{"nearest_O_Å": 1.191, "next_O_Å": 1.26, "between_those_O_Å": 2.43, "nearest_O's_metals": "Ga at 1.86 Å (4 O), Ga at 1.89 Å (4 O)", "Bader_charge_e": 0.63}], "atoms_within_3.5_Å_of_the_moving_H_xyz": "H 0.00 0.00 0.00; O 1.18 0.18 0.03; O -1.25 0.03 0.19; Zn -0.56 0.69 2.02; Ga 1.94 -1.53 -0.22; Zn -1.43 1.65 -1.47; O 1.07 -1.60 -1.82; Ga 2.17 1.51 0.88; Zn 0.62 0.15 -2.74; Ga -2.62 -1.27 0.17; O -1.39 0.08 -2.72; O 1.43 -2.39 1.29; O 0.35 2.10 -2.42; O 1.20 1.64 2.51; O -0.41 -0.74 3.37", "imaginary_wavenumber_cm⁻¹": 809}, "end": {"hydrogen_is": "a hydroxyl", "hydrogen": [{"nearest_O_Å": 0.972, "next_O_Å": 2.24, "between_those_O_Å": 3.2, "nearest_O's_metals": "Ga at 1.93 Å (4 O), Ga at 2.04 Å (5 O)", "Bader_charge_e": 0.58}]}, "end_over_the_start_eV": {"r²SCAN": 0.48, "HSE06": 0.48, "DD-PBE0": 0.49, "HISS": 0.49, "HSE06, relaxed": 0.47}, "barrier_eV": {"r²SCAN": 0.63, "HSE06": 0.6, "DD-PBE0": 0.62, "HISS": 0.62, "HSE06, relaxed": 0.61}, "barrier's_range_across_methods": {"eV": 0.03, "percent_of_their_mean": 4}, "zero-point_change_eV": -0.11, "other_saddles_that_slow_it": [{"over_r²SCAN's_highest_eV": {"r²SCAN": -0.12, "HSE06": -0.11, "DD-PBE0": -0.12, "HISS": -0.14}, "imaginary_wavenumber_cm⁻¹": 199, "zero-point_change_eV": -0.01, "prefactor_THz": {"100 °C": 14.0, "250 °C": 14.0, "400 °C": 14.0}}], "rates": {"100 °C": {"prefactor_THz": 510.0, "log10_of_the_rate_per_second": {"r²SCAN": 5.9, "HSE06": 6.2, "DD-PBE0": 6.1, "HISS": 6.1, "HSE06, relaxed": 6.2}, "range_in_decades": 0.3, "H's_rate_over_D's": 2.6}, "250 °C": {"prefactor_THz": 180.0, "log10_of_the_rate_per_second": {"r²SCAN": 7.9, "HSE06": 8.1, "DD-PBE0": 8.0, "HISS": 8.1, "HSE06, relaxed": 8.1}, "range_in_decades": 0.2, "H's_rate_over_D's": 2.0}, "400 °C": {"prefactor_THz": 100.0, "log10_of_the_rate_per_second": {"r²SCAN": 9.0, "HSE06": 9.2, "DD-PBE0": 9.1, "HISS": 9.1, "HSE06, relaxed": 9.1}, "range_in_decades": 0.1, "H's_rate_over_D's": 1.8}}, "notes": ["Its rates, and H's over D's (in r²SCAN), count the other saddle given too, while the barrier and the prefactor beside them are those of r²SCAN's highest alone. A height over it is from single points at both saddles, as the search left them, with spin tested only at a narrow gap. Relaxed HSE06 takes HSE06's."]}, {"hop": "the proton moves to another O", "saddles_on_the_way": 1, "at_the_highest": "H turns on its O", "H_moves_Å": [5.1], "film's_change": {"furthest_move": "Zn by 0.81 Å", "move_over_0.5_Å": "1 Zn and 1 O", "bonds_broken": "2 Zn–O", "bonds_made": "1 Ga–O and 1 Zn–O"}, "saddle": {"its_unstable_mode_moves_most": "H", "hydrogen": [{"nearest_O_Å": 0.964, "next_O_Å": 2.33, "between_those_O_Å": 3.02, "nearest_O's_metals": "Ga at 1.87 Å (4 O), Ga at 1.97 Å (5 O)", "Bader_charge_e": 0.57}], "atoms_within_3.5_Å_of_the_moving_H_xyz": "H 0.00 0.00 0.00; O -0.70 0.51 0.43; Zn 1.24 -1.92 -0.02; O -0.26 -1.90 -1.32; Ga -1.71 1.21 -1.11; O 0.05 1.51 -1.84; Ga -1.41 -0.33 1.94; O 2.40 -0.37 0.96; Zn 1.81 1.48 1.85; Zn -0.15 -0.57 -2.94; Ga 1.60 2.27 -1.16; O 0.06 -0.39 3.02; O -3.19 0.22 -0.19; O -2.13 0.09 -2.64; O 0.20 2.13 2.70; O 1.04 -2.88 1.66", "imaginary_wavenumber_cm⁻¹": 342}, "end": {"hydrogen_is": "a hydroxyl", "hydrogen": [{"nearest_O_Å": 1.009, "next_O_Å": 1.63, "between_those_O_Å": 2.61, "nearest_O's_metals": "Ga at 1.87 Å (4 O), Ga at 1.96 Å (5 O)", "Bader_charge_e": 0.62}]}, "end_over_the_start_eV": {"r²SCAN": 0.6, "HSE06": 0.58, "DD-PBE0": 0.6, "HISS": 0.61, "HSE06, relaxed": 0.57}, "barrier_eV": {"r²SCAN": 0.89, "HSE06": 0.88, "DD-PBE0": 0.89, "HISS": 0.89, "HSE06, relaxed": 0.87}, "barrier's_range_across_methods": {"eV": 0.02, "percent_of_their_mean": 3}, "zero-point_change_eV": 0.0, "rates": {"100 °C": {"prefactor_THz": 4.2, "log10_of_the_rate_per_second": {"r²SCAN": 0.6, "HSE06": 0.7, "DD-PBE0": 0.6, "HISS": 0.6, "HSE06, relaxed": 0.9}, "range_in_decades": 0.3, "H's_rate_over_D's": 1.4}, "250 °C": {"prefactor_THz": 4.2, "log10_of_the_rate_per_second": {"r²SCAN": 4.1, "HSE06": 4.1, "DD-PBE0": 4.1, "HISS": 4.0, "HSE06, relaxed": 4.3}, "range_in_decades": 0.2, "H's_rate_over_D's": 1.4}, "400 °C": {"prefactor_THz": 4.2, "log10_of_the_rate_per_second": {"r²SCAN": 6.0, "HSE06": 6.0, "DD-PBE0": 6.0, "HISS": 5.9, "HSE06, relaxed": 6.1}, "range_in_decades": 0.2, "H's_rate_over_D's": 1.3}}}, {"hop": "the proton moves to another O", "saddles_on_the_way": 1, "at_the_highest": "a rearrangement on the way", "H_moves_Å": [2.85], "film's_change": {"furthest_move": "Zn by 0.82 Å", "move_over_0.5_Å": "1 Zn and 2 O", "bonds_broken": "1 In–O and 3 Zn–O", "bonds_made": "1 Ga–O and 2 Zn–O"}, "saddle": {"its_unstable_mode_moves_most": "Zn", "hydrogen": [{"nearest_O_Å": 1.027, "next_O_Å": 1.61, "between_those_O_Å": 2.62, "nearest_O's_metals": "Ga at 1.88 Å (4 O), Ga at 1.91 Å (4 O)", "Bader_charge_e": 0.63}], "moving_O's_metals": "Ga at 1.81 Å (4 O), Zn at 1.93 Å (4 O)", "atoms_within_3.5_Å_of_the_moving_O_xyz": "O 0.00 0.00 0.00; H 1.14 -1.09 0.35; Ga -1.44 -1.09 -0.14; Zn 0.78 0.87 1.54; O 1.97 -1.58 0.70; Zn -0.14 2.08 -2.02; O -1.31 -2.32 1.22; O -0.05 0.38 -3.05; O -0.36 2.62 1.69; O -3.15 -0.26 0.14; O 3.00 0.60 -0.92; O 0.83 -0.46 3.09; O -1.81 -2.31 -1.59; O -2.01 2.39 -1.31; Ga 3.21 -1.19 -0.69", "imaginary_wavenumber_cm⁻¹": 36}, "end": {"hydrogen_is": "a hydroxyl", "hydrogen": [{"nearest_O_Å": 1.006, "next_O_Å": 1.62, "between_those_O_Å": 2.61, "nearest_O's_metals": "Ga at 1.87 Å (4 O), Ga at 1.91 Å (4 O)", "Bader_charge_e": 0.64}]}, "end_over_the_start_eV": {"r²SCAN": 0.4, "HSE06": 0.36, "DD-PBE0": 0.37, "HISS": 0.39, "HSE06, relaxed": 0.34}, "barrier_eV": {"r²SCAN": 0.91, "HSE06": 0.89, "DD-PBE0": 0.9, "HISS": 0.91, "HSE06, relaxed": 0.88}, "barrier's_range_across_methods": {"eV": 0.03, "percent_of_their_mean": 3}, "zero-point_change_eV": -0.02, "rates": {"100 °C": {"prefactor_THz": 54.0, "log10_of_the_rate_per_second": {"r²SCAN": 1.4, "HSE06": 1.8, "DD-PBE0": 1.6, "HISS": 1.5, "HSE06, relaxed": 1.8}, "range_in_decades": 0.4, "H's_rate_over_D's": 1.3}, "250 °C": {"prefactor_THz": 46.0, "log10_of_the_rate_per_second": {"r²SCAN": 4.9, "HSE06": 5.1, "DD-PBE0": 5.0, "HISS": 4.9, "HSE06, relaxed": 5.2}, "range_in_decades": 0.3, "H's_rate_over_D's": 1.3}, "400 °C": {"prefactor_THz": 40.0, "log10_of_the_rate_per_second": {"r²SCAN": 6.8, "HSE06": 7.0, "DD-PBE0": 6.9, "HISS": 6.8, "HSE06, relaxed": 7.0}, "range_in_decades": 0.2, "H's_rate_over_D's": 1.2}}}]}, {"charge": "−1", "start": {"hydrogen_is": "H on metal", "hydrogen": [{"nearest_O_Å": 2.441, "its_metals": "Ga at 1.54 Å (3 O)", "Bader_charge_e": -0.4}]}, "search": "22 relaxations at neighbouring places, 13 NEBs and 17 saddles", "ionising": "It can give electrons to the conduction band, as it becomes a hydroxyl. In r²SCAN the lowest such way found has its top 0.91 eV over the start. That is only an upper bound, and has no rate, since the band lies well over its true edge at this k-point.", "hops": [{"hop": "H moves among the metals", "saddles_on_the_way": 1, "H_moves_Å": [2.25], "film's_change": {"furthest_move": "O by 0.64 Å", "move_over_0.5_Å": "1 O", "bonds_broken": "1 In–O", "bonds_made": "1 Ga–O"}, "saddle": {"its_unstable_mode_moves_most": "H", "hydrogen": [{"nearest_O_Å": 2.521, "its_metals": "Zn at 1.72 Å (4 O)", "Bader_charge_e": -0.48}], "atoms_within_3.5_Å_of_the_moving_H_xyz": "H 0.00 0.00 0.00; Zn -1.41 -0.26 -0.95; Ga -0.49 -1.84 1.41; O -1.23 -0.33 2.18; O -1.52 -2.11 -0.06; Zn 2.48 0.90 0.47; O 1.57 2.06 -0.84; Ga -0.16 1.08 2.57; In -0.33 2.75 -0.59; O -2.16 1.66 -0.82; O 1.60 0.60 2.29; O -0.68 -0.47 -2.74; O -0.54 2.71 1.62; O 3.23 -0.86 0.04; O 1.14 -2.97 1.21", "imaginary_wavenumber_cm⁻¹": 150}, "end": {"hydrogen_is": "H on metal", "hydrogen": [{"nearest_O_Å": 2.546, "its_metals": "Zn at 1.80 Å (4 O), In at 1.97 Å (5 O)", "Bader_charge_e": -0.48}]}, "end_over_the_start_eV": {"r²SCAN": 0.55, "HSE06": 0.53, "DD-PBE0": 0.54, "HISS": 0.6, "HSE06, relaxed": 0.53}, "barrier_eV": {"r²SCAN": 0.73, "HSE06": 0.78, "DD-PBE0": 0.81, "HISS": 0.95, "HSE06, relaxed": 0.77}, "barrier's_range_across_methods": {"eV": 0.22, "percent_of_their_mean": 27}, "zero-point_change_eV": -0.08, "rates": {"100 °C": {"prefactor_THz": 44.0, "log10_of_the_rate_per_second": {"r²SCAN": 3.8, "HSE06": 3.2, "DD-PBE0": 2.7, "HISS": 0.9, "HSE06, relaxed": 3.2}, "range_in_decades": 3.0, "H's_rate_over_D's": 1.6}, "250 °C": {"prefactor_THz": 27.0, "log10_of_the_rate_per_second": {"r²SCAN": 6.4, "HSE06": 5.9, "DD-PBE0": 5.6, "HISS": 4.3, "HSE06, relaxed": 6.0}, "range_in_decades": 2.1, "H's_rate_over_D's": 1.4}, "400 °C": {"prefactor_THz": 21.0, "log10_of_the_rate_per_second": {"r²SCAN": 7.9, "HSE06": 7.5, "DD-PBE0": 7.2, "HISS": 6.2, "HSE06, relaxed": 7.5}, "range_in_decades": 1.6, "H's_rate_over_D's": 1.3}}}, {"hop": "H moves among the metals", "saddles_on_the_way": 1, "H_moves_Å": [2.01], "film's_change": {"furthest_move": "O by 1.18 Å", "move_over_0.5_Å": "2 O and 1 Zn", "bonds_broken": "2 Zn–O", "bonds_made": "2 Ga–O"}, "saddle": {"its_unstable_mode_moves_most": "H", "hydrogen": [{"nearest_O_Å": 2.521, "its_metals": "Zn at 1.73 Å (3 O), Zn at 2.00 Å (3 O)", "Bader_charge_e": -0.45}], "atoms_within_3.5_Å_of_the_moving_H_xyz": "H 0.00 0.00 0.00; Zn 0.99 1.10 0.89; Zn 1.46 -0.98 -0.94; O 2.41 -0.32 0.68; O 0.28 2.62 -0.25; O 0.21 -2.38 -1.36; Ga -1.55 -1.30 1.96; O -2.49 -1.45 0.40; O -1.91 0.06 -2.19; Zn -2.89 0.25 -0.55; O 0.05 -2.43 1.79; O 0.41 1.09 2.86; In 2.00 -1.59 2.21; O -2.32 0.32 2.46; Ga 1.00 2.65 -1.95", "imaginary_wavenumber_cm⁻¹": 190}, "end": {"hydrogen_is": "H on metal", "hydrogen": [{"nearest_O_Å": 2.534, "its_metals": "Zn at 1.57 Å (2 O), Zn at 2.02 Å (4 O)", "Bader_charge_e": -0.4}]}, "end_over_the_start_eV": {"r²SCAN": 0.6, "HSE06": 0.74, "DD-PBE0": 0.8, "HISS": 0.99, "HSE06, relaxed": 0.76}, "barrier_eV": {"r²SCAN": 1.2, "HSE06": 1.34, "DD-PBE0": 1.42, "HISS": 1.67, "HSE06, relaxed": 1.35}, "barrier's_range_across_methods": {"eV": 0.48, "percent_of_their_mean": 34}, "zero-point_change_eV": -0.14, "rates": {"100 °C": {"prefactor_THz": 1100.0, "log10_of_the_rate_per_second": {"r²SCAN": -1.1, "HSE06": -3.0, "DD-PBE0": -4.1, "HISS": -7.6, "HSE06, relaxed": -3.2}, "range_in_decades": 6.4, "H's_rate_over_D's": 1.7}, "250 °C": {"prefactor_THz": 550.0, "log10_of_the_rate_per_second": {"r²SCAN": 3.2, "HSE06": 1.9, "DD-PBE0": 1.1, "HISS": -1.4, "HSE06, relaxed": 1.7}, "range_in_decades": 4.6, "H's_rate_over_D's": 1.5}, "400 °C": {"prefactor_THz": 390.0, "log10_of_the_rate_per_second": {"r²SCAN": 5.6, "HSE06": 4.6, "DD-PBE0": 4.0, "HISS": 2.1, "HSE06, relaxed": 4.5}, "range_in_decades": 3.6, "H's_rate_over_D's": 1.4}}}]}], "note_on_the_runs": "A run of rough relaxations has up to four, with the time of all and the steps of the longest.", "run_times": ["rough r²SCAN relaxations of a search, in our DFT code, 20 runs (169 atoms): 126 to 508 s each on 8 vCPUs (AMD EPYC, Intel Xeon).", "rough r²SCAN bands, with their saddles and descents, in our DFT code, 95 runs (169 atoms): 109 to 2,337 s each on 8 vCPUs (AMD EPYC).", "r²SCAN saddle search and single point, in our DFT code, 6 runs (169 atoms): 264 to 353 s each on 8 vCPUs (AMD EPYC).", "single points in HSE06, DD-PBE0, HISS, with the search for lower states, in our DFT code, 10 runs (169 atoms): 36 to 62 s each on one H200.", "HSE06 saddle search and single point, in our DFT code, 5 runs (169 atoms): 31 to 57 s each on one H200.", "r²SCAN relaxation and single point, in our DFT code, 5 runs (169 atoms): 197 to 264 s each on 8 vCPUs (AMD EPYC).", "HSE06 relaxation and single point, in our DFT code, 5 runs (169 atoms): 21 to 28 s each on one H200.", "the whole cell's rough r²SCAN force constants, by finite differences, in our DFT code, 7 runs (169 atoms): 161 to 193 s each on one H200.", "the whole cell's rough r²SCAN force constants, by finite differences, in our DFT code (169 atoms): 189 s on one H100.", "single points in r²SCAN, HSE06, DD-PBE0, HISS, with the search for lower states, in our DFT code, 2 runs (169 atoms): 43 to 56 s each on one H100."]}